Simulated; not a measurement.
{"formula": "Ta2NbO7F", "space_group": "Cmmm", "property": "Seebeck coefficient against doping and temperature", "of": {"carriers": "electrons"}, "method": {"name": "Boltzmann equation at a constant relaxation time, on HSE06's bands with spin–orbit coupling, as our own script fitted them to its levels and r²SCAN's", "program": "The DFT code and BoltzTraP2 26.3.1", "known_error": "In our only tests with gaps over 1 eV in r²SCAN, on three oxides and TiCoSb, whose gaps reach 2.2 eV, it fell short of all 14 measured coefficients, typically by a third."}, "notes": ["BoltzTraP2 interpolated the bands from 403 k-points that symmetry leaves distinct, and misses further points near the edges by about 1 meV.", "Each mass is that of one parabolic band with as many electrons and the same conductivity or Seebeck coefficient.", "The values without an axis are for grains of all orientations side by side.", "While one sign of carrier conducts, the coefficient depends on how the relaxation time changes with energy, and not on its length. The second set of values has scattering in proportion to the density of states, which in doped crystals missed measurements by more, nearly always falling short, and sometimes had the wrong sign.", "Doping only moves the Fermi level in the static crystal's bands, which is crude at 10²¹ per cm³. Phonon drag and polarons are left out, and whether the crystal can be so doped or so heated isn't calculated.", "The remaining notes are on the crystal's structure and ground state.", "The gap in r²SCAN is typically 20 to 30% too narrow, by our tests."], "values": {"net_doping_per_cm3": [1e+18, 1e+19, 1e+20, 1e+21], "seebeck_coefficient_microvolt_per_K": {"300 K": [-456, -266, -130, -30], "600 K": [-586, -391, -211, -61], "900 K": [-648, -450, -259, -88]}, "seebeck_coefficient_with_scattering_by_density_of_states_microvolt_per_K": {"300 K": [-382, -192, -49, -27], "600 K": [-491, -296, -131, -49], "900 K": [-567, -371, -192, -67]}, "seebeck_coefficient_by_axis_microvolt_per_K": {"a": {"300 K": [-462, -273, -138, -28], "600 K": [-588, -392, -208, -60], "900 K": [-644, -446, -254, -92]}, "b": {"300 K": [-451, -260, -122, -22], "600 K": [-575, -379, -200, -49], "900 K": [-633, -436, -244, -73]}, "c": {"300 K": [-456, -266, -130, -33], "600 K": [-590, -394, -215, -65], "900 K": [-653, -455, -264, -91]}}, "conductivity_over_relaxation_time_1e18_per_ohm_m_s": {"300 K": [0.056, 0.56, 5.4, 48], "600 K": [0.054, 0.54, 5.3, 47], "900 K": [0.052, 0.52, 5.1, 46]}, "conductivity_over_relaxation_time_by_axis_1e18_per_ohm_m_s": {"a": {"300 K": [0.018, 0.18, 1.9, 14], "600 K": [0.018, 0.18, 1.8, 14], "900 K": [0.017, 0.17, 1.7, 15]}, "b": {"300 K": [0.037, 0.37, 3.5, 25], "600 K": [0.034, 0.34, 3.2, 24], "900 K": [0.03, 0.3, 2.9, 23]}, "c": {"300 K": [0.11, 1.1, 11, 100], "600 K": [0.11, 1.1, 11, 100], "900 K": [0.11, 1.1, 11, 100]}}, "fermi_level_above_the_conduction_band_bottom_eV": {"300 K": [-0.07, 0.0, 0.1, 0.33], "600 K": [-0.2, -0.08, 0.06, 0.32], "900 K": [-0.37, -0.19, 0.01, 0.31]}, "conductivity_mass_in_electron_masses": {"300 K": [0.5, 0.51, 0.52, 0.59], "600 K": [0.52, 0.52, 0.53, 0.6], "900 K": [0.55, 0.55, 0.55, 0.61]}, "seebeck_mass_in_electron_masses": {"300 K": [0.75, 0.77, 1.1, 1.0], "600 K": [1.0, 1.0, 1.1, 1.0], "900 K": [1.1, 1.1, 1.1, 1.0]}, "highest_power_factor_over_relaxation_time_1e10_W_per_m_K2_s": {"300 K": 11, "600 K": 29, "900 K": 46}, "doping_at_that_power_factor_per_cm3": {"300 K": 3e+20, "600 K": 3e+20, "900 K": 4e+20}, "seebeck_coefficient_at_that_power_factor_microvolt_per_K": {"300 K": -92, "600 K": -138, "900 K": -155}, "with_a_coefficient_of_at_least_100_microvolt_per_K": {"highest_power_factor_over_relaxation_time_1e10_W_per_m_K2_s": {"300 K": 11}, "doping_at_that_power_factor_per_cm3": {"300 K": 2e+20}, "seebeck_coefficient_at_that_power_factor_microvolt_per_K": {"300 K": -100}}, "gap_of_these_bands_eV": 3.21}, "structure": {"cell": {"a": 6.445, "b": 10.713, "c": 3.842}, "sites": [["Ta", "4i", 0, 0.3019, 0], ["Nb", "2a", 0, 0, 0], ["O", "2d", 0, 0, 0.5], ["O", "4j", 0, 0.3147, 0.5], ["O", "8p", 0.1913, 0.1464, 0], ["F", "2b", 0.5, 0, 0]], "relaxed_in": "r²SCAN", "starting_structure": "a calculated one, made by putting other elements into a structure from the Materials Project or the Crystallography Open Database and relaxing it with the learned potential PET-OMat"}, "ground_state": {"method": "r²SCAN", "program": "dft", "energy_above_hull_meV_per_atom": 11, "magnetic_order": "none"}, "notes_on_the_results": {"notes": ["The bands are r²SCAN's, corrected by a fit to HSE06's own levels at 43 k-points. Near the edges the fit misses a point that is left out of it by about 4 meV, on average.", "The bands have a gap of 3.21 eV, against a gap of 2.27 eV in r²SCAN with spin–orbit coupling.", "Within 0.3 eV of their bottom, the conduction bands have minima at the zone-boundary point k = (0, 1, 0) (one valley) and at the zone-boundary point k = (0.5, 0.5, 0) (2 valleys, 0.10 eV higher). Here k is in the reciprocal axes of the conventional cell. Valleys with a barrier of under 15 meV between them count as one.", "The highest power factor is sought among the dopings of 10¹⁷ to 10²¹ per cm³ that give the coefficient the carriers' own sign, and leave the Fermi level within 0.5 eV of the gap. At 300 K its coefficient is under 100 μV/K in size, so the carriers' own conduction of heat would leave a poor thermoelectric."]}, "run_times": {"this_property": ["r²SCAN+SOC single point with band energies, 6 runs (11 atoms, 72 k-points): from 5 s (bands at 12 k-points) to 29 s (bands at 108 k-points) on 16 vCPUs, summing to 96 s.", "r²SCAN+SOC single point with band energies (11 atoms, 72 k-points, bands at 6 k-points): 16 s on 4 vCPUs (Intel Xeon).", "Gaussian-process model of a hybrid's correction to the bands, 3 runs: 2 s each on 4 vCPUs (Intel Xeon), summing to 6 s.", "HSE06+SOC single point with band energies, 2 runs (11 atoms, 45 k-points, light settings): 56 s (bands at 13 k-points) and 63 s (bands at 18 k-points) on 16 vCPUs (Intel Xeon).", "BoltzTraP2, band interpolation and Boltzmann transport (11 atoms, 9 bands, 403 irreducible k-points): 7 s on 4 vCPUs (Intel Xeon).", "BoltzTraP2, band interpolation and search for valleys (11 atoms, 9 bands, 403 irreducible k-points): 4 s on 4 vCPUs (Intel Xeon).", "Together these used 60 vCPU-minutes."]}}